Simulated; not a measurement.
{"formula": "Pd2Si", "space_group": "P-62m", "property": "relaxed structure and ground state", "method": {"name": "revPBE", "program": "dft", "in_general": "The crystal is relaxed with density functional theory in a plane-wave PAW code, using revPBE, a GGA functional, with spin. DFT starts from a learned potential's guess (PET-MAD or PET-OMat) where that lies near the starting structure, and from the starting structure too where the guess goes far. A few collinear magnetic orders are tried wherever a moment survives, and the relaxation keeps the starting symmetry unless such an order lowers it. All this is at 0 K, for perfectly ordered crystals, without zero-point energy, spin–orbit coupling, a Hubbard U or long-range dispersion forces."}, "values": {"volume_Å3_per_atom": 14.64, "density_g_per_cm3": 9.11, "formation_energy_eV_per_atom": -0.669, "band_gap_eV": 0.0, "magnetic_order": "none"}, "structure": {"cell": {"a": 6.548, "c": 3.549}, "sites": [["Pd", "3f", 0.394, 0, 0], ["Pd", "3g", 0.7353, 0, 0.5], ["Si", "1a", 0, 0, 0], ["Si", "2d", "1/3", "2/3", 0.5]], "relaxed_in": "revPBE", "starting_structure": "a measured one from the Crystallography Open Database", "before_relaxation": {"space_group": "P-62m", "cell": {"a": 6.496, "c": 3.433}, "sites": [["Pd", "3f", 0.3938, 0, 0], ["Pd", "3g", 0.7364, 0, 0.5], ["Si", "1a", 0, 0, 0], ["Si", "2d", "1/3", "2/3", 0.5]]}}, "measured": ["Measured at an unlisted temperature: a = 6.496 Å and c = 3.433 Å (Acta Chemica Scandinavica 20, 2381, 1966; COD 9017376). The relaxed volume is 5.0% larger. In the measured cell, the relaxed fractional coordinates put every atom within 0.01 Å of its measured place."], "notes_on_the_results": {"notes": ["Relaxed Pd₂Si: space group P-62m, 9 atoms in the primitive cell, 14.64 Å³ per atom, 9.11 g/cm³", "Neighbours: Pd1 has 5 Si (1 at 2.58 and 4 at 2.68 Å) and 6 Pd (2 at 2.85 and 4 at 2.89 Å). Pd2 has 4 Si (2 at 2.44 and 2 at 2.48 Å) and 8 Pd (2 at 2.85, 4 at 2.89 and 2 at 3.00 Å) [distorted cuboctahedron]. Si1 has 9 Pd (6 at 2.48 and 3 at 2.58 Å) [tricapped trigonal prism]. Si2 has 9 Pd (3 at 2.44 and 6 at 2.68 Å). The shortest Si–Si distance is 3.55 Å.", "Formation energy: −0.669 eV per atom, from fcc Pd (space group Fm-3m, ferromagnetic in revPBE, unlike the real metal) and Si (space group Fd-3m).", "Magnetism: no moments. No lower state came from starting with parallel spins.", "Band gap (revPBE): none, so it is a metal. Its electrons could fill whole bands, but these overlap the next by at least 1.61 eV. The density of states at the Fermi level, averaged over about 0.1 eV, is 0.21 per eV per atom."]}, "run_times": {"this_calculation": ["revPBE single point, 5 runs (9 atoms): from 9 s (270 k-points, light settings) to 21 s (270 k-points, spin-polarised, light settings) on 4 vCPUs, summing to 69 s.", "revPBE relaxation (9 atoms, 396 k-points, 6 steps): 41 s on 4 vCPUs (AMD EPYC).", "revPBE single point with band energies (9 atoms, 396 k-points, bands at 158 k-points): 53 s on 4 vCPUs (Intel Xeon).", "Together these used 11 vCPU-minutes."]}}